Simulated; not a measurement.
{"material": "amorphous Al₆₂Si₃₈ oxynitride with 43% N", "nominal_atomic_percent": {"Al": 25.93, "N": 25.02, "O": 33.16, "Si": 15.89}, "how_its_cells_were_made": "The learned potential PET-MAD-S 1.6 cooled 6 melts of about 98 atoms (starting temperature 3500 to 4100 K) at 77 to 91 K/ps, with its pressure corrected to DFT's, to 45% of their starting temperature, and then to 300 K in a few ps. VASP, in r²SCAN+rVV10 without spin, then relaxed each glass's atoms and volume at 0 K. Springs kept the hot anions from pairing. So fast a quench leaves more disorder than a real glass has, and the composition may really crystallise or unmix.", "cell": "Number 1 of 6. One cell's values scatter about the glass's.", "atoms_in_the_cell": {"Al": 25, "N": 25, "O": 32, "Si": 16}, "structure": {"method": "A learned potential's quench, last relaxed in r²SCAN+rVV10 by our DFT code.", "cubic_cell_side_angstrom": 10.478, "positions_angstrom": {"Al": [[0.81, 8.11, 6.96], [5.7, 6.27, 6.69], [2.51, 7.64, 4.8], [10.18, 8.32, 1.41], [9.34, 0.62, 6.79], [8.32, 3.1, 6.88], [6.55, 4.37, 9.56], [0.52, 5.13, 5.4], [8.35, 2.75, 1.86], [1.84, 5.88, 1.92], [6.41, 0.9, 5.88], [7.17, 8.91, 6.56], [2.05, 2.91, 0.03], [5.19, 9.73, 4.25], [8.01, 7.96, 9.59], [6.11, 0.48, 1.65], [2.55, 2.97, 5.86], [7.09, 8.05, 2.08], [5.04, 2.32, 3.2], [9.2, 5.87, 2.96], [4.22, 4.69, 4.1], [2.79, 8.29, 0.19], [1.02, 3.46, 2.53], [5.26, 6.92, 0.32], [10.45, 2.02, 4.48]], "N": [[4.12, 7.17, 7.07], [9.22, 1.68, 0.47], [5.84, 0.4, 10.32], [4.41, 1.47, 1.65], [8.78, 7.43, 2.09], [0.1, 10.01, 2.01], [7.94, 10.41, 5.97], [0.75, 0.36, 4.62], [9.43, 5.78, 4.73], [0.66, 3.13, 9.32], [8.76, 4.88, 7.07], [8.37, 3.89, 9.59], [9.91, 2.36, 2.8], [5.91, 5.29, 0.49], [1.56, 1.79, 1.45], [1.28, 7.29, 0.79], [6.01, 6.66, 2.79], [7.15, 7.14, 6.14], [6.57, 2.62, 6.51], [6.51, 8.28, 0.19], [5.42, 9.62, 6.1], [1.72, 7.78, 8.6], [2.54, 9.13, 6.19], [3.15, 6.06, 3.43], [0.04, 5.7, 9.01]], "O": [[7.2, 9.1, 8.43], [9.62, 7.53, 6.91], [4.15, 8.29, 4.09], [3.34, 2.03, 9.78], [1.47, 6.65, 5.85], [3.85, 3.31, 6.97], [4.03, 7.75, 1.47], [2.13, 1.45, 6.55], [5.43, 4.07, 2.95], [1.2, 4.16, 6.77], [9.74, 8.21, 10.0], [1.16, 3.5, 4.45], [2.6, 5.16, 8.65], [5.75, 2.89, 9.77], [7.81, 6.35, 9.11], [2.23, 4.25, 1.28], [0.31, 5.16, 2.49], [6.88, 1.92, 2.32], [6.24, 9.53, 2.74], [7.95, 4.55, 2.29], [2.73, 10.34, 2.97], [3.64, 3.05, 4.3], [5.84, 4.89, 7.91], [5.21, 4.96, 5.55], [0.3, 10.01, 7.08], [5.4, 1.0, 4.34], [1.31, 8.26, 3.66], [8.99, 1.79, 8.14], [2.8, 9.99, 0.39], [3.87, 7.1, 9.73], [9.47, 2.21, 5.84], [4.54, 9.38, 8.55]], "Si": [[1.17, 9.84, 3.34], [9.47, 2.57, 9.53], [3.07, 6.7, 8.35], [4.14, 8.92, 6.99], [4.39, 7.16, 2.94], [1.12, 4.48, 8.39], [4.81, 1.78, 10.34], [10.4, 1.17, 1.57], [5.36, 3.72, 6.78], [8.68, 6.37, 6.13], [1.56, 0.06, 6.1], [8.9, 5.23, 8.71], [6.38, 5.12, 2.07], [2.88, 0.64, 1.54], [0.55, 7.15, 9.68], [5.92, 9.48, 9.47]]}}, "density": {"method": "The volume that VASP's r²SCAN+rVV10 gave after the learned potential's quench.", "known_error": "It was 4% from the measured density (root mean square) in 45 oxide glasses and dense films.", "g_per_cm3": 2.87}, "thermal_conductivity": {"method": "Calculated by the harmonic theory of Allen and Feldman, in r²SCAN+rVV10 without spin, by our plane-wave PAW DFT code. That relaxed the cell's atoms again at its volume, to 0.003 eV/Å, and found its force constants by perturbation theory, at 500 eV and Γ. They were interpolated to 4×4×4 wavevectors, with the long-ranged forces of the Born charges. A mode's diffusivity sums its couplings to the others by the heat flux, and we gave that sum's delta function a Gaussian's standard deviation of 1.6 meV, which is four spacings of the lower half of the modes. The modes have Bose–Einstein statistics, and the structure is frozen at every temperature. Anharmonicity, the long free paths of sound waves, any electrons' heat and a film's interfaces are left out.", "known_error": "It usually reads low, and it failed its check on films. For about 55 bulk oxide glasses at room temperature, it gave a median 0.8 of the measured value, and 0.65 to 1.1 for eight in ten. About a quarter of those were measured as diffusivities, which we multiplied by our own heat capacities. For 19 oxide and nitride films the median was 0.8 too, but that range was 0.5 to 1.6, and it predicted the changes between one laboratory's films no better than assuming none. In–Zn and In–Ga–Zn oxides read 0.45 to 0.75, and no oxide of Hf or Zr could be checked. Other temperatures are nearly unchecked, and the cold values can be much lower still, as Si₃N₄'s was at 100 K.", "cautions": ["Some of these results are doubtful; see the notes after them."], "at_300_k_w_per_m_k": 1.27, "along_x_y_and_z_at_300_k_w_per_m_k": [1.24, 1.39, 1.19], "by_temperature_w_per_m_k": {"100 K": 0.511, "150 K": 0.795, "200 K": 1.01, "250 K": 1.16, "300 K": 1.27, "400 K": 1.43, "500 K": 1.51, "600 K": 1.57}, "notes_on_the_results": {"cautions": ["In this cell, halving or doubling the Gaussian changes the value at 100 K by 11%."]}}, "dielectric_response": {"method": "Perturbation theory in r²SCAN+rVV10 by our DFT code, on a shifted 2×2×2 mesh, with the ions' part from the harmonic modes at Γ. One soft mode can dominate that part in a cell.", "known_error": "These weren't themselves checked against measurements. In 356 oxide cells both constants were a median 2% above those of a method in VASP, whose static constant erred by about 25% against measured oxides. That one was 1.6 to 1.8 times too high for five of nine films with much La or Zr, and only 0.4 to 0.6 of the four highest measured constants, those of Nb₂O₅, SrTa₂O₆, LaLuO₃ and a bismuth borate.", "electronic_dielectric_constant": 3.18, "static_dielectric_constant": 7.85, "mean_born_charges_e": {"Al": 2.74, "N": -2.22, "O": -1.93, "Si": 3.05}}, "run_times": ["r²SCAN+rVV10 relaxation, perturbation theory with a field and Allen–Feldman sums in our DFT code (98 atoms): 393 s on 16 vCPUs (AMD EPYC)."]}